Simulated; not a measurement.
{"formula": "Na3MgMn2O6", "space_group": "P1", "property": "band gap and magnetic moments under pressure", "method": {"name": "r²SCAN+U (U = 1.7 eV on Mn), from cells of slightly less and more volume with the shape and atoms relaxed, at 0 K", "program": "dft", "known_error": "In our tests of r²SCAN on nine mostly stiff crystals without moments, the gap's dE/d ln V was on average 1.0 eV from the measured one and its dE/dP 7 meV per GPa, though a soft crystal's error per GPa can be many times that, and those tests say nothing of a magnet's slopes."}, "notes": ["The remaining notes are on the crystal's structure and ground state.", "In our tests on oxides, the gap in r²SCAN with a U missed measured ones by 0.5 eV on average, and was about as often too wide as too narrow.", "r²SCAN+U can choose the wrong magnetic order, or give one to a crystal that really has none."], "caution": "Some of these results are doubtful; see the notes after them.", "structure": {"cell": {"a": 5.139, "b": 5.145, "c": 5.557, "alpha": 72.52, "beta": 80.84, "gamma": 61.85}, "sites": [["Na", "1a", 0, 0, 0], ["Na", "1a", 0.3287, 0.3361, -0.0006], ["Na", "1a", 0.6676, 0.6698, 0.992], ["Mg", "1a", 0.9978, 0.5015, 0.4976], ["Mn", "1a", 0.3354, 0.8394, 0.4971], ["Mn", "1a", 0.669, 0.1745, 0.4967], ["O", "1a", 0.3526, 0.0903, 0.6939], ["O", "1a", 0.3565, 0.5578, 0.3074], ["O", "1a", 0.6513, 0.9216, 0.3022], ["O", "1a", 0.6746, 0.4008, 0.7063], ["O", "1a", 0.9681, 0.2506, 0.2865], ["O", "1a", 0.9918, 0.7971, 0.6859]], "relaxed_in": "r²SCAN+U (U = 1.7 eV on Mn)", "starting_structure": "a guess, made by putting other elements into another crystal's structure, and relaxing or resizing it with learned potentials"}, "values": {"gap_slope_with_pressure_meV_per_GPa": 0.4, "gap_slope_with_log_volume_eV": -0.05, "least_direct_gap_slope_with_log_volume_eV": -0.01, "log_moment_slope_with_log_volume": 0.27, "hydrostatic_bulk_modulus_GPa": 118}, "ground_state": {"method": "r²SCAN+U", "program": "dft", "energy_above_hull_meV_per_atom": 0, "band_gap_eV": 1.14, "magnetic_order": "antiferromagnetic"}, "notes_on_the_results": {"notes": ["With 2% less and more volume (steps of 0.02 in ln V), and the shape and atoms relaxed, in the same magnetic order, the pressure changes by +2.46 and −2.24 GPa, which is a bulk modulus of 118 GPa. Each 1% of volume changes a by 0.27%, b by 0.27% and c by 0.40%, and the angles too.", "The r²SCAN+U gap changes by +1 meV when squeezed and by −1 meV when stretched, so dE/d ln V is −0.05 eV and dE/dP is 0.4 meV per GPa.", "The least direct gap changes by 0 meV when squeezed and by 0 meV when stretched, so its dE/d ln V is −0.01 eV and its dE/dP is 0.1 meV per GPa.", "The integral of the spin density's size, which is 0.63 μB per atom, changes by −0.53% when squeezed and by +0.54% when stretched, so d ln m/d ln V is 0.27.", "A slope of under 1 eV in the volume is within the method's error, so even its sign is unsure."]}, "run_times": {"this_property": ["r²SCAN+U relaxation in a fixed cell, 11 runs (24 atoms, 168 k-points, spin-polarised): from 27 s (1 step) to 2.5 min (7 steps) on 16 vCPUs, summing to 14 min.", "r²SCAN+U single point with band energies, 3 runs (24 atoms, 168 k-points, bands at 95 k-points, spin-polarised): 53 s to 3.3 min each on 16 vCPUs (Intel Xeon), summing to 5.2 min.", "Together these used 5.0 vCPU-hours."]}}